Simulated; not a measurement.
{"formula": "Y3Cu2Al", "space_group": "P4/mmm", "property": "optical response and colour of a metal", "method": {"name": "r²SCAN", "program": "dft", "known_error": "In our tests on 21 metals, its reflectance near 633 nm missed the measured one by 4 percentage points in the median, but by 19 to 28 in copper, TiN and AuAl₂, and in an earlier test by 38 in VN."}, "notes": ["The spectrum is that of independent particles, without local fields or spin–orbit coupling. The free electrons' damping isn't calculated, but taken as 0.1 eV. The transitions between bands are smeared by 0.1 eV, and their lifetimes, which would smooth peaks and dips, are left out.", "A reflectance is a flat surface's at normal incidence, and the colour is that of its mirror reflection in daylight. They and ε are means over polarisations. The film is free-standing and has that mean ε, and the sunlight is AM1.5G. The sphere is far smaller than the wavelength, and a value for a range is a mean over photon energy.", "r²SCAN puts the filled d bands of Cu too high, so any transitions from them begin too low, in a true metal by some tenths of an eV.", "The lowest plasmon is taken as the first energy at which ε₁ rises through zero with an ε₂ under 2, or under 5 if that zero is sharp. The strongest peak of energy loss can lie far higher. Over 8 eV ε₁ often grazes zero, so the plasmon can be many eV wide, and another zero could have counted. Its energy hasn't been tested against measurement."], "structure": {"cell": {"a": 3.481, "c": 10.741}, "sites": [["Y", "1a", 0, 0, 0], ["Y", "2g", 0, 0, 0.3214], ["Cu", "2h", 0.5, 0.5, 0.1645], ["Al", "1d", 0.5, 0.5, 0.5]], "relaxed_in": "r²SCAN", "starting_structure": "a calculated one from the Alexandria database"}, "values": {"unscreened_plasma_energy_of_free_electrons_eV": 3.58, "least_unscreened_plasma_energy_over_polarisations_eV": 3.1, "polarisation_of_plasmon_and_onset": "across c", "lowest_plasmon_eV": 12.52, "interband_onset_eV": null, "reflectance_percent": {"450 nm": 44, "550 nm": 49, "633 nm": 54, "650 nm": 52}, "permittivity_at_633_nm": {"ε1": -1.0, "ε2": 18}, "interband_ε2": {"0.5 eV": 77, "0.75 eV": 45, "1 eV": 22, "1.25 eV": 19, "1.5 eV": 17, "2 eV": 18, "3 eV": 11, "5 eV": 7.3}, "plasmonic_quality_−ε1/ε2_at_633_nm": 0.06, "colour_CIELAB": {"L*": 76, "a*": 2, "b*": 6, "C*": 7}, "sunlight_absorbed_by_an_opaque_piece_percent": 45, "daylight_through_a_10_nm_film_percent": 31, "width_of_hyperbolic_range_eV": 0.0, "absorption_of_a_small_sphere_in_water_um2_per_um3": {"400 to 700 nm": 19, "700 to 1350 nm": 7.3}, "mean_interband_ε2_from_800_to_2500_nm": 32}, "ground_state": {"method": "r²SCAN", "program": "dft", "energy_above_hull_meV_per_atom": 31, "magnetic_order": "none"}, "notes_on_the_results": {"notes": ["The free electrons' plasma energy is 3.58 eV (3.8 across c and 3.1 along c). The plasmon is given for light polarised across c, where the crystal conducts best. That polarisation's ε₁ first rises through zero at 1.53 eV, but with an ε₂ of 15 that is too damped to count as a plasmon. The lowest zero that is sharp, or has little loss, is the plasmon at 12.52 eV.", "Up to 8 eV, the mean ε₂ of the transitions between bands has a local peak of 76 at 0.5 eV. For light polarised across c, the ε₂ of the transitions between bands is already over 1 at 0.3 eV, the lowest energy that is looked at, so no onset is given. A clear window, in which it stays under 1 just above the plasmon, is looked for only where the plasmon lies under 5 eV.", "At 633 nm, by axis, ε is 0.70 + 19i across c and −4.5 + 18i along c. Depending on the polarisation, it reflects 52% across c and 57% along c, a contrast of 6 points by the unrounded values.", "The absorption of a small sphere of it in water has no strong, clear peak between 0.5 and 5 eV, but rises to 73 μm² per μm³ by 5 eV. The sphere's plasmon needs ε₁ near −3.5 and a small ε₂.", "From 1.63 eV to 1.97 eV, ε₁ is negative for one polarisation and positive for another, and that is the widest of several such stretches. But to count as hyperbolic it has to be larger in size than ε₂ in both, and no such range is 0.05 eV wide. Within that stretch it comes nearest at 1.88 eV, where ε is 2.2 + 17i across c and −3.7 + 20i along c."]}, "run_times": {"this_property": ["r²SCAN single point with independent-particle optics (6 atoms, 486 k-points, 92 bands, k·p interpolation between the k-points): 48 s on 4 vCPUs (AMD EPYC)."]}}